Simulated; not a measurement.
{"formula": "Cu2P2O7", "space_group": "C2/m", "property": "a calculation that gave no result", "of": {"calculation": "magnetocrystalline anisotropy", "settings": {"functional": "r2SCAN", "self-consistent": false}}, "method": {"name": "magnetocrystalline anisotropy, for the crystal as relaxed in r²SCAN+U (U = 3 eV on Cu)", "program": "dft"}, "notes": ["The remaining notes are on the crystal's structure and ground state.", "In our tests on ten oxides and oxychlorides of divalent Cu, the gap in r²SCAN with a U missed measured ones by 0.4 eV on average, and was from 1.0 too narrow to 0.4 too wide.", "r²SCAN+U can choose the wrong magnetic order, or give one to a crystal that really has none."], "structure": {"cell": {"a": 6.892, "b": 8.129, "c": 4.571, "beta": 109.56}, "sites": [["Cu", "4g", 0, 0.3119, 0], ["P", "4i", 0.2008, 0, 0.4081], ["O", "2c", 0, 0, 0.5], ["O", "4i", 0.3794, 0, 0.7209], ["O", "8j", 0.204, 0.1549, 0.2269]], "relaxed_in": "r²SCAN+U (U = 3 eV on Cu)", "starting_structure": "a calculated one from the Open Quantum Materials Database"}, "ground_state": {"method": "r²SCAN+U", "program": "dft", "energy_above_hull_meV_per_atom": 0, "magnetic_order": "antiferromagnetic"}, "notes_on_the_results": {"notes": ["The anisotropy is not settled, since second variation couldn't be solved, and self-consistent runs alone aren't made for an order of so low a symmetry. The finest k-mesh has 60 points, with a smearing of 0.05 eV.", "The remaining notes are on the crystal's structure and ground state.", "The crystal's relaxation began in space group P1 with 11 atoms in the primitive cell, and ended within 0.03 Å of the higher symmetry of space group C2/m."]}, "run_times": {"this_calculation": ["r²SCAN single point with force-theorem magnetic anisotropy, stopped by an error (22 atoms, 60 k-points, spin-polarised): 1.8 min on 16 vCPUs (Intel Xeon).", "r²SCAN single point (22 atoms, 60 k-points, spin-polarised): 24 s on 16 vCPUs (AMD EPYC).", "pymatgen, Ewald sums of magnetic dipoles: 1 s on 4 vCPUs (Intel Xeon).", "Together these used 35 vCPU-minutes."]}}